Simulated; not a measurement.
{"formula": "La2HfN2Se2", "space_group": "I4/mmm", "property": "band gap", "method": {"name": "HSE06, without phonons or spin–orbit coupling, but for the values that name the coupling", "program": "dft", "known_error": "In our tests on 150 semiconductors to which it gave 1 to 4 eV, HSE06 missed the measured gap by 0.3 eV on average, and was up to about 1 eV too narrow in ionic ones."}, "notes": ["The change that spin–orbit coupling makes to the gap is from HSE06 made self-consistent with it.", "In our tests on 16 gaps under 4 eV, HSE06 with the coupling was 0.2 eV narrower than measured on average, and it can be 1 eV narrower in an ionic crystal."], "structure": {"cell": {"a": 4.275, "c": 15.422}, "sites": [["La", "4e", 0, 0, 0.3867], ["Hf", "2a", 0, 0, 0], ["N", "4c", 0, 0.5, 0], ["Se", "4e", 0, 0, 0.1772]], "relaxed_in": "r²SCAN", "starting_structure": "a calculated one from the Alexandria database"}, "values": {"band_gap_eV": 1.75, "gap_type": "direct", "valence_top_at": "Γ", "conduction_bottom_at": "Γ", "least_direct_gap_eV": 1.75, "band_gap_with_spin_orbit_eV": 1.59, "least_direct_gap_with_spin_orbit_eV": 1.59}, "ground_state": {"method": "r²SCAN", "program": "dft", "energy_above_hull_meV_per_atom": 29, "band_gap_eV": 1.19, "band_gap_with_spin_orbit_eV": 1.04, "magnetic_order": "none"}, "run_times": {"this_property": ["HSE06 single point with band energies (7 atoms, 147 k-points, bands at 2 k-points): 26 s on 16 vCPUs (AMD EPYC).", "HSE06 single point (7 atoms, 32 k-points): 10 s on 16 vCPUs (AMD EPYC).", "HSE06+SOC single point (7 atoms, 32 k-points): 37 s on 16 vCPUs (AMD EPYC).", "Together these used 19 vCPU-minutes."]}}